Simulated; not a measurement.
{"formula": "K2ZnP2O7", "space_group": "P4_2/mnm", "property": "band gap under pressure", "method": {"name": "r²SCAN, from cells of slightly less and more volume with the shape and atoms relaxed, at 0 K", "program": "dft", "known_error": "In our tests of r²SCAN on nine mostly stiff crystals without moments, the gap's dE/d ln V was on average 1.0 eV from the measured one and its dE/dP 7 meV per GPa, though a soft crystal's error per GPa can be many times that."}, "notes": ["The remaining notes are on the crystal's structure and ground state.", "The gap in r²SCAN is typically 20 to 30% too narrow, by our tests."], "values": {"gap_slope_with_pressure_meV_per_GPa": 96.5, "gap_slope_with_log_volume_eV": -4.93, "least_direct_gap_slope_with_log_volume_eV": -4.93, "hydrostatic_bulk_modulus_GPa": 51.1}, "structure": {"cell": {"a": 7.861, "c": 11.32}, "sites": [["K", "4f", 0.1493, 0.1493, 0], ["K", "4g", 0.3154, 0.6846, 0], ["Zn", "4d", 0, 0.5, 0.25], ["P", "8j", 0.3629, 0.3629, 0.217], ["O", "4e", 0, 0, 0.3337], ["O", "8j", 0.3638, 0.3638, 0.349], ["O", "16k", 0.0789, 0.6963, 0.3413]], "relaxed_in": "r²SCAN", "starting_structure": "a measured one from the Crystallography Open Database"}, "ground_state": {"method": "r²SCAN", "program": "dft", "energy_above_hull_meV_per_atom": 0, "band_gap_eV": 4.99, "magnetic_order": "none"}, "notes_on_the_results": {"notes": ["With 2% less and more volume (steps of 0.02 in ln V), and the shape and atoms relaxed, the pressure changes by +1.07 and −0.98 GPa, which is a bulk modulus of 51.1 GPa. Each 1% of volume changes a by 0.26% and c by 0.48%.", "The r²SCAN gap changes by +98 meV when squeezed and by −100 meV when stretched, so dE/d ln V is −4.93 eV and dE/dP is 96.5 meV per GPa.", "The gap stays direct, so the least direct gap has nearly the same slope."]}, "run_times": {"this_property": ["r²SCAN relaxation in a fixed cell, 5 runs (48 atoms, 64 k-points): from 22 s (1 step) to 44 s (6 steps) on 16 vCPUs (AMD EPYC), summing to 2.7 min.", "r²SCAN single point with band energies, 3 runs (48 atoms, 18 k-points, bands at 21 k-points): 13 to 20 s each on 16 vCPUs (AMD EPYC), summing to 52 s.", "Together these used 58 vCPU-minutes."]}}